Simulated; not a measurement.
{"formula": "NaCdAs", "space_group": "Pnma", "property": "Seebeck coefficient against doping and temperature", "of": {"carriers": "electrons"}, "method": {"name": "Boltzmann equation at a constant relaxation time, on HSE06's bands with spin–orbit coupling, as our own script fitted them to its levels and r²SCAN's", "program": "The DFT code and BoltzTraP2 26.3.1", "known_error": "In our tests on five undoped semimetals at 300 K, it had the wrong sign in two, and missed the measured coefficients by 8 to 79 μV/K, while it gave another, Fe₂VAl, a false gap of about 1 eV. In later tests with the DFT code on ScAs and WSi₂, whose bands overlap by over 1 eV, it had the right signs, and missed their small coefficients by up to 7 μV/K. In our tests on 16 doped crystals with gaps under 1 eV in r²SCAN, it missed 66 measured coefficients by 20 μV/K in the median, and nine in ten by under 70."}, "notes": ["BoltzTraP2 interpolated the bands from 120 k-points that symmetry leaves distinct, and misses further points near the edges by about 3 meV.", "The undoped values hang on the gap, and the coefficient above all on the assumption that electrons and holes have the same relaxation time. At 300 K they hold only for a perfect crystal, since a real one's defects can outnumber so few carriers.", "Each mass is that of one parabolic band with as many electrons and the same conductivity or Seebeck coefficient. Those are of the electrons alone, and count the undoped crystal's own among them.", "The values without an axis are for grains of all orientations side by side.", "While one sign of carrier conducts, the coefficient depends on how the relaxation time changes with energy, and not on its length. The second set of values has scattering in proportion to the density of states, which in doped crystals missed measurements by more, nearly always falling short, and sometimes had the wrong sign.", "Doping only moves the Fermi level in the static crystal's bands, which is crude at 10²¹ per cm³. Phonon drag and polarons are left out, and whether the crystal can be so doped or so heated isn't calculated."], "caution": "Some of these results are doubtful; see the notes after them.", "values": {"net_doping_per_cm3": [1e+18, 1e+19, 1e+20, 1e+21], "seebeck_coefficient_microvolt_per_K": {"300 K": [-89, -35, null, null], "600 K": [-137, -71, null, null], "900 K": [-117, -103, null, null]}, "seebeck_coefficient_with_scattering_by_density_of_states_microvolt_per_K": {"300 K": [-28, -2, null, null], "600 K": [-66, -8, null, null], "900 K": [-62, -20, null, null]}, "seebeck_coefficient_by_axis_microvolt_per_K": {"a": {"300 K": [-88, -34, null, null], "600 K": [-132, -69, null, null], "900 K": [-109, -99, null, null]}, "b": {"300 K": [-88, -34, null, null], "600 K": [-132, -69, null, null], "900 K": [-111, -101, null, null]}, "c": {"300 K": [-92, -37, null, null], "600 K": [-144, -74, null, null], "900 K": [-129, -108, null, null]}}, "conductivity_over_relaxation_time_1e18_per_ohm_m_s": {"300 K": [0.65, 3.5, null, null], "600 K": [0.73, 3.4, null, null], "900 K": [1.4, 3.3, null, null]}, "conductivity_over_relaxation_time_by_axis_1e18_per_ohm_m_s": {"a": {"300 K": [0.55, 3.0, null, null], "600 K": [0.63, 2.8, null, null], "900 K": [1.2, 2.7, null, null]}, "b": {"300 K": [0.73, 3.8, null, null], "600 K": [0.81, 3.6, null, null], "900 K": [1.5, 3.5, null, null]}, "c": {"300 K": [0.66, 3.9, null, null], "600 K": [0.76, 3.7, null, null], "900 K": [1.5, 3.6, null, null]}}, "undoped_seebeck_coefficient_microvolt_per_K": {"300 K": -223, "600 K": -135, "900 K": -110}, "undoped_seebeck_coefficient_with_scattering_by_density_of_states_microvolt_per_K": {"300 K": -207, "600 K": -96, "900 K": -69}, "undoped_seebeck_coefficient_by_axis_microvolt_per_K": {"a": {"300 K": -214, "600 K": -126, "900 K": -101}, "b": {"300 K": -213, "600 K": -128, "900 K": -104}, "c": {"300 K": -243, "600 K": -150, "900 K": -125}}, "undoped_conductivity_over_relaxation_time_1e18_per_ohm_m_s": {"300 K": 0.049, "600 K": 0.48, "900 K": 1.3}, "undoped_conductivity_over_relaxation_time_by_axis_1e18_per_ohm_m_s": {"a": {"300 K": 0.044, "600 K": 0.41, "900 K": 1.1}, "b": {"300 K": 0.056, "600 K": 0.54, "900 K": 1.4}, "c": {"300 K": 0.048, "600 K": 0.48, "900 K": 1.3}}, "undoped_carriers_of_each_sign_per_cm3": {"300 K": 5.1e+16, "600 K": 7.8e+17, "900 K": 2.8e+18}, "fermi_level_above_the_conduction_band_bottom_eV": {"300 K": [0.11, 0.34, null, null], "600 K": [0.1, 0.32, null, null], "900 K": [0.15, 0.3, null, null]}, "conductivity_mass_in_electron_masses": {"300 K": [0.044, 0.08, null, null], "600 K": [0.053, 0.083, null, null], "900 K": [0.07, 0.089, null, null]}, "seebeck_mass_in_electron_masses": {"300 K": [0.032, 0.055, null, null], "600 K": [0.038, 0.057, null, null], "900 K": [0.048, 0.061, null, null]}, "highest_power_factor_over_relaxation_time_1e10_W_per_m_K2_s": {"300 K": 0.54, "600 K": 1.7, "900 K": 4.1}, "doping_at_that_power_factor_per_cm3": {"300 K": 5e+17, "600 K": 5e+18, "900 K": 3e+19}, "seebeck_coefficient_at_that_power_factor_microvolt_per_K": {"300 K": -120, "600 K": -89, "900 K": -76}, "with_a_coefficient_of_at_least_100_microvolt_per_K": {"highest_power_factor_over_relaxation_time_1e10_W_per_m_K2_s": {"600 K": 1.7, "900 K": 3.5}, "doping_at_that_power_factor_per_cm3": {"600 K": 4e+18, "900 K": 1e+19}, "seebeck_coefficient_at_that_power_factor_microvolt_per_K": {"600 K": -101, "900 K": -101}}, "gap_of_these_bands_eV": 0.14}, "structure": {"cell": {"a": 7.549, "b": 4.461, "c": 8.071}, "sites": [["Na", "4c", 0.018, 0.25, 0.1741], ["Cd", "4c", 0.1507, 0.25, 0.5749], ["As", "4c", 0.2782, 0.25, 0.8912]], "relaxed_in": "r²SCAN", "starting_structure": "a measured one from the Crystallography Open Database"}, "ground_state": {"method": "r²SCAN", "program": "dft", "energy_above_hull_meV_per_atom": 0, "magnetic_order": "none"}, "notes_on_the_results": {"notes": ["The bands are r²SCAN's, corrected by a fit to HSE06's own levels at 39 k-points. Near the edges the fit misses a point that is left out of it by about 5 meV, on average.", "The bands have a gap of 0.14 eV, against next to no gap or overlap in r²SCAN with spin–orbit coupling. A narrow gap or an overlap can change much with the method, and these results with it. HSE06 was made self-consistent on a thin k-mesh, which can widen a narrow gap by about 0.05 eV.", "Within 0.3 eV of their bottom, the conduction bands have minima at Γ (one valley).", "The undoped crystal's own electrons and holes change the coefficient by 10 μV/K or more up to 10¹⁸ per cm³ at 600 K and up to 10¹⁸ at 900 K, and the second set's often at heavier doping and lower temperature too. Those values hang on the gap, and on giving electrons and holes the same relaxation time.", "A null Seebeck coefficient at one doping is where the Fermi level would lie over 0.5 eV beyond the gap, which wasn't calculated.", "The highest power factor is sought among the dopings of 10¹⁷ to 10²¹ per cm³ that give the coefficient the carriers' own sign, and leave the Fermi level within 0.5 eV of the gap. At 900 K it is still rising at one of those limits. At 600 and 900 K its coefficient is under 100 μV/K in size, so the carriers' own conduction of heat would leave a poor thermoelectric.", "The remaining notes are on the crystal's structure and ground state.", "Learned potentials relaxed some other structures of this formula and put them higher, and DFT didn't calculate them, so one may still be lower.", "In r²SCAN, a gap as narrow as this crystal's is often half the real one, or less."]}, "run_times": {"this_property": ["r²SCAN+SOC single point with band energies, 7 runs (12 atoms, 192 k-points): from 21 s (bands at 41 k-points) to 64 s (bands at 36 k-points) on 16 vCPUs, summing to 4.6 min.", "Gaussian-process model of a hybrid's correction to the bands, 3 runs: 1 s each on 4 vCPUs (AMD EPYC), summing to 3 s.", "HSE06+SOC single point with band energies, 3 runs (12 atoms, 16 k-points, light settings): from 96 s (bands at 9 k-points) to 2.2 min (bands at 12 k-points) on 32 vCPUs (Intel Xeon), summing to 5.7 min.", "BoltzTraP2, band interpolation and Boltzmann transport (12 atoms, 8 bands, 120 irreducible k-points): 6 s on 4 vCPUs (AMD EPYC).", "BoltzTraP2, band interpolation and search for valleys (12 atoms, 8 bands, 120 irreducible k-points): 6 s on 4 vCPUs (AMD EPYC).", "Together these used 4.3 vCPU-hours."]}}